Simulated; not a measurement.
{"property": "segregation of a dopant, solute or vacancy to a planar fault", "host": "Ru", "host_structure": "hcp", "fault": "I2 stacking fault on (0 0 0 1)", "guest": "Al on a site of Ru", "series": ["Guests on sites of Ru at the I2 stacking fault on (0 0 0 1) in hcp Ru"], "definition": "A segregation energy is that of the cell with the guest at a site, less that with it at the reference, 11.8 Å from the fault's middle. A negative one means that the fault binds the guest.", "method": "r²SCAN, with plane waves and PAW, in a fixed periodic cell of 144 sites, in which the faults lie 26 Å apart and the guest 9.4 Å from its images. The learned potential PET-MAD, which knows no charge, relaxed 15 starts, with the guest or its neighbours pushed off each site. r²SCAN relaxed every atom, from each ideal site, keeping each start's symmetry. The plane waves faded out smoothly about a cutoff of 450 eV, with Gaussian smearing of 0.2 eV, and energies are taken to zero width. It was relaxed on 4×4×1 k-points, and its energy is on 7×7×2. The DFT code's search for lower electronic states ran on each final structure, on the coarser mesh, and included magnetic ones. PBEsol and RPBE repeated the main sites as single points on r²SCAN's structures, at 360 and 360 eV. The structures were scaled by 0.996 for PBEsol and 1.011 for RPBE, which brings the pure host to that functional's own volume. There is no spin–orbit coupling, and no vibration or temperature. Neighbours are listed out to 3.22 Å, or to 1.22 times the nearest one's distance if that is more.", "known_errors": "No segregation energy has been checked directly. The changes that they imply in an intrinsic fault's energy missed their check against four measured alloys of Cu and Ag, with 5 to 10% of solute: all fell, as measured, but the median error was 75% (8 mJ/m²), and the three of Cu fell too far. Wider or longer cells, or denser k-meshes, moved the energies of ten substitutional solutes in nonmagnetic elemental metals by 0.005 eV (5%) on average, and at most by 0.02. Larger cells weren't tried in compounds. A search with three times the starts and no symmetry changed one of 13 cases drawn at random, none of them an interstitial, by over 0.01 eV. That was Ni in TiN, by 0.06, which can leave its site in several directions. A metal's expansion is an estimate, corrected by the finer mesh's stress and a guessed stiffness, and can differ by 0.05 Å from its relaxed structure's.", "doubts": ["Some of these results are doubtful; see the notes after them."], "segregation_energy_on_the_site_nearest_the_fault's_middle_eV": {"r2SCAN": -0.413, "PBEsol": -0.413, "RPBE": -0.383}, "sites": [{"height_ang": -1.11, "segregation_energy_eV": {"r2SCAN": -0.413, "PBEsol": -0.413, "RPBE": -0.383}, "r2SCAN": {"without_the_guest": {"stacking": "cubic", "neighbours_ang": "3 Ru at 2.643, 6 Ru at 2.704, 3 Ru at 2.720", "bader_charge_e": -0.01}, "neighbours_ang": "5 Ru at 2.706, 1 Ru at 2.714, 4 Ru at 2.755, 2 Ru at 2.760", "move_off_the_site_ang": 0.07, "segregation_on_the_coarser_mesh_eV": -0.375}}, {"height_ang": -3.25, "segregation_energy_eV": {"r2SCAN": -0.111, "PBEsol": -0.108, "RPBE": -0.102}, "r2SCAN": {"without_the_guest": {"stacking": "hexagonal", "neighbours_ang": "3 Ru at 2.627, 3 Ru at 2.643, 6 Ru at 2.704", "bader_charge_e": 0.01}, "neighbours_ang": "1 Ru at 2.672, 2 Ru at 2.678, 3 Ru at 2.692, 6 Ru at 2.712", "move_off_the_site_ang": 0.05, "segregation_on_the_coarser_mesh_eV": -0.119}}, {"height_ang": -5.36, "segregation_energy_eV": {"r2SCAN": 0.06}, "r2SCAN": {"without_the_guest": {"stacking": "hexagonal", "neighbours_ang": "3 Ru at 2.627, 3 Ru at 2.648, 6 Ru at 2.704", "bader_charge_e": 0.0}, "neighbours_ang": "6 Ru at 2.660, 4 Ru at 2.716, 2 Ru at 2.719", "move_off_the_site_ang": 0.02, "bader_charge_e": 2.06, "segregation_on_the_coarser_mesh_eV": 0.047}}, {"height_ang": -9.63, "segregation_energy_eV": {"r2SCAN": -0.027}, "r2SCAN": {"without_the_guest": {"stacking": "hexagonal", "neighbours_ang": "6 Ru at 2.643, 6 Ru at 2.704", "bader_charge_e": 0.0}, "neighbours_ang": "6 Ru at 2.669, 6 Ru at 2.718", "move_off_the_site_ang": 0.0, "bader_charge_e": 2.05, "segregation_on_the_coarser_mesh_eV": -0.025}}, {"height_ang": -11.76, "role": "the reference", "stands_at_eV": 0.0, "r2SCAN": {"without_the_guest": {"stacking": "hexagonal", "neighbours_ang": "6 Ru at 2.641, 6 Ru at 2.704", "bader_charge_e": 0.0}, "neighbours_ang": "3 Ru at 2.663, 3 Ru at 2.670, 6 Ru at 2.717", "move_off_the_site_ang": 0.01, "bader_charge_e": 2.05}}], "change_in_the_fault's_energy_for_each_percent_of_those_sites_mJ_per_m2": {"about": "It's an estimate for dilute guests spread at random, with no segregation. One part sums the energies on the 6 atomic planes of Ru nearest the fault, and is uncertain by about 4.1, from the reference alone. The other is from the fault's own stress, as each per cent changes the lattice by +0.018%, taken as alike along all axes.", "r2SCAN": -22.9, "its_parts": {"from_the_sites": -23.5}}, "relaxation_volume_at_the_reference_from_the_cell's_pressure_r2SCAN_ang3": 0.7, "clean_fault_r2SCAN": {"energy_mJ_per_m2": 661, "expansion_along_the_normal_ang": 0.08, "volume_for_each_site_ang3": 13.54}, "perfect_crystal_r2SCAN": {"space_group": "P6_3/mmc (194)", "unstrained_cell_to_which_the_indices_refer": {"a_ang": 2.704, "b_ang": 2.704, "c_ang": 4.263, "alpha": 90.0, "beta": 90.0, "gamma": 120.0}, "bulk_modulus_at_fixed_shape_and_sites_GPa": 338}, "structures_r2SCAN": {"about": "The atoms are those nearest the guest, in Å from it, with z along the fault's normal.", "cell_ang": [[8.113, -4.684, 0.0], [0.0, 9.368, 0.0], [-1.352, -0.781, 25.654]], "at_a_height_of_-1.11_ang": ["Al 0.000 0.000 0.000", "Ru -1.341 -0.774 -2.217", "Ru 0.013 -1.596 2.182", "Ru -1.376 0.809 2.182", "Ru 0.006 1.559 -2.214", "Ru 1.354 -0.774 -2.214", "Ru 1.399 0.808 2.181", "Ru 1.365 2.391 -0.063", "Ru 2.753 -0.013 -0.063", "Ru 1.386 -2.383 -0.064", "Ru -1.370 2.392 -0.064", "Ru -1.390 -2.383 -0.063", "Ru -2.759 -0.012 -0.063", "Ru -2.677 -1.545 2.150", "Ru 2.704 -1.547 2.148", "Ru 0.012 3.115 2.148", "Ru 0.007 -3.108 -2.196", "Ru -2.688 1.560 -2.196", "Ru 2.703 1.561 -2.198", "Ru 0.006 0.003 -4.312", "Ru -1.347 -0.778 4.292", "Ru 0.005 1.564 4.292", "Ru 1.357 -0.777 4.292", "Ru -1.317 -3.880 2.163", "Ru -4.019 0.799 2.163", "Ru 1.347 -3.883 2.161", "Ru -2.690 3.108 2.161", "Ru -0.002 4.679 -0.074", "Ru 4.051 -2.342 -0.074", "Ru 4.056 2.342 -0.073"], "at_the_reference": ["Al 0.000 0.000 0.000", "Ru 1.354 0.782 2.155", "Ru 0.001 -1.563 2.157", "Ru -1.353 0.783 2.157", "Ru 1.350 0.779 -2.165", "Ru -0.002 -1.563 -2.166", "Ru -1.354 0.780 -2.166", "Ru -1.365 -2.347 -0.006", "Ru -2.715 -0.009 -0.006", "Ru 1.369 -2.348 -0.005", "Ru -1.349 2.360 -0.005", "Ru 1.351 2.360 -0.006", "Ru 2.719 -0.010 -0.006", "Ru -2.703 -1.561 2.121", "Ru 2.703 -1.561 2.122", "Ru 0.000 3.122 2.122", "Ru 2.698 -1.563 -2.133", "Ru -0.004 3.118 -2.133", "Ru -2.706 -1.562 -2.132", "Ru 0.002 0.001 4.242", "Ru -0.003 -0.002 -4.250", "Ru -1.350 -3.903 2.127", "Ru -4.055 0.783 2.127", "Ru 1.351 -3.904 2.127", "Ru -2.705 3.122 2.127", "Ru 2.702 3.121 -2.137", "Ru 4.053 0.780 -2.137", "Ru 1.348 -3.906 -2.137", "Ru -2.709 3.121 -2.137", "Ru 0.002 -4.680 -0.005"]}, "notes_on_the_results": {"doubts": ["The two farthest sites differ by 0.027 eV, or 7% of the largest energy near the fault, so the reference is that uncertain."]}, "run_times": ["r²SCAN relaxation of the perfect crystal, in the DFT code (2 atoms): 19 s on 8 vCPUs (AMD EPYC).", "r²SCAN relaxation of a fault, with single points of it and of the perfect crystal, in the DFT code (12 atoms): 246 s on 16 vCPUs (AMD EPYC).", "a search of a guest's sites and forms on the learned potential PET-MAD (144 atoms): 41 s on 16 vCPUs (Intel Xeon).", "r²SCAN runs of the wide cell without a guest, in the DFT code, 2 runs (144 atoms): 182 to 395 s each on 16 vCPUs (AMD EPYC).", "r²SCAN relaxation and single point of a guest at one site, in the DFT code, 5 runs (144 atoms): 1,948 to 2,603 s each on 16 vCPUs (AMD EPYC).", "PBEsol search for the perfect crystal's volume, in the DFT code (2 atoms): 7 s on 8 vCPUs (AMD EPYC).", "PBEsol single points on r²SCAN's structures, in the DFT code, 3 runs (144 atoms): 611 to 771 s each on 16 vCPUs (AMD EPYC).", "RPBE search for the perfect crystal's volume, in the DFT code (2 atoms): 9 s on 8 vCPUs (AMD EPYC).", "RPBE single points on r²SCAN's structures, in the DFT code, 3 runs (144 atoms): 855 to 929 s each on 16 vCPUs (AMD EPYC)."]}